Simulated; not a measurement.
{"material": "amorphous SiO₂/largely crystalline HfO₂ with an oxide layer of 75% Pa and 25% Eu", "family": "dipole layers between amorphous silica and largely crystalline hafnia", "design": {"dopant": "Pa", "codopant": "Eu", "share": 25}, "added_cations_1e14_per_cm2": {"Eu": 1.81, "Pa": 5.44}, "method": "Learned potentials made this structure. NEP89 quenched the two films, and PET-MAD relaxed them, and then, with every mass set to 25 u, melted the middle of the stack at 5000 K, held it at 3200 K for 4.5 ps, cooled it to 1400 K in 9 ps and then to 100 K, and relaxed it. r²SCAN in VASP at 420 eV (PAW, Γ point, dipole correction) then relaxed it for up to 12 steps, towards 0.12 eV/Å. Atoms tagged 0 stayed where the potentials put them, and those tagged 2 moved as one body. A threshold shift is the vacuum step of a blank, which is the same stack with a layer of HfO₂, less this stack's. The learned potential is poor for open 4f shells, so it melted Y in place of Eu, and only the DFT relaxation tells the two apart. There Eu is trivalent, with its 4f electrons held in the core, so their levels are left out of the gap. Our DFT code has no PAW file of Eu, Gd or Yb with 4f in the core, so VASP calculated these cells. The undoped ones are our DFT code's.", "check_against_measurements": "This method missed its check: for six elements, differences between mean shifts were 0.32 V off, where 0.25 was allowed and predicting no change gives 0.44. That supports a large change's direction, and not its size. The other quantities are unchecked. No measured shift was compared for Eu. No measured shift was compared for Pa.", "limits": "There is no silicon channel, gate metal or fixed charge, and the layer was put at the interface by hand. The potentials have no explicit long-range electrostatics. PET-MAD's energies favour large dipoles more than r²SCAN's do, so it probably exaggerates differences between layers. The slab's free faces can set its gap. The melt's height is fixed by an assumed volume for each oxide, which the added thickness mostly repeats.", "note": "This is one small glass. Its step scatters from glass to glass by 0.6 to 1.2 V, depending on the layer, so only the mean of many is a prediction. A state's shares are of its weight inside VASP's PAW spheres, and another division would give other shares.", "zero_of_the_shifts": "The blank only adds HfO₂ to HfO₂, which should shift nothing, yet its vacuum step lies 0.26 ± 0.05 V from that of the stack with no layer, for an unknown cause. So the zero of these shifts is unsure by about that much, and those from the blank were mostly more negative than the measured ones.", "threshold_shift_of_all_cells_V": {"mean": -0.34, "standard_error": 0.055, "cells": 128, "mean_from_the_stack_with_no_layer": -0.075}, "r2SCAN": {"vacuum_step_hafnia_less_silica_eV": -0.195, "slab_gap_eV": 2.321, "highest_filled_state_shares": {"O": 0.94, "Si": 0.0, "Hf": 0.06, "Pa": 0.0, "Eu": 0.0}, "lowest_empty_state_shares": {"O": 0.01, "Si": 0.0, "Hf": 0.0, "Pa": 0.98, "Eu": 0.0}, "threshold_shift_V": -1.427, "largest_force_left_eV_per_angstrom": 0.083, "dopants": {"Eu": {"effective_coordination_number": 4.98, "oxygen_bond_angstrom": 2.272, "share_of_its_oxygens_on_Si": 0.4, "share_of_its_oxygens_on_Hf": 0.5}, "Pa": {"effective_coordination_number": 5.52, "oxygen_bond_angstrom": 2.19, "share_of_its_oxygens_on_Si": 0.33, "share_of_its_oxygens_on_Hf": 0.5}}, "Si_O_Si_bridges": 41, "oxygens_on_one_Si": 14, "O_O_bonds": 0}, "structure_from_the_learned_potentials": {"cell_angstrom": [10.5, 10.5, 30.0], "elements": "O Si O Si O O O Si Si Si Si O O O O O O O Si O O O O O O O O Si Si O O O Si Si Si Si O O O O O Si O Si Si O O Si O O O Si Si Si O O Si O O O O O O O O O O Si Si O O Si O O O O Hf O Hf O Hf O O O O O O O Hf O O O O Hf O Hf Hf Hf Hf Hf O O O O O O O O Hf Hf O O O O O O O O Hf Hf O O Hf O Hf O O Hf O Hf O Hf O O Hf O Hf O Hf Hf O Hf O O Pa O O O O O O O O O Pa O Pa O O Pa Eu O Pa Pa O O O Eu O O", "tags": "11100011011101111000110011011101001011001111000111100000000100000100000112211211111112122112122122112222121111211122211212222222211211212212112211111111111111111111111111", "positions_angstrom": [[8.292, 3.473, 14.854], [3.644, 1.759, 12.414], [6.636, 2.438, 10.196], [8.991, 2.382, 6.581], [5.299, 9.043, 7.48], [9.316, 6.219, 5.495], [3.024, 0.415, 13.094], [9.38, 1.634, 11.346], [4.609, 7.704, 8.063], [9.832, 3.527, 15.181], [6.613, 2.48, 11.823], [1.802, 10.168, 10.352], [9.418, 9.768, 7.842], [10.353, 0.456, 11.937], [7.209, 5.328, 10.078], [3.321, 7.238, 11.732], [4.088, 5.257, 9.972], [3.86, 3.095, 8.368], [1.38, 1.75, 6.94], [6.755, 5.609, 5.487], [0.355, 2.732, 14.186], [4.735, 7.739, 9.657], [10.026, 8.776, 5.494], [5.055, 3.831, 6.228], [2.053, 5.175, 16.791], [10.144, 2.992, 10.918], [8.08, 2.36, 7.935], [4.464, 6.621, 10.795], [0.351, 4.418, 10.515], [7.304, 9.842, 15.029], [10.437, 7.407, 7.693], [8.068, 1.888, 12.292], [5.292, 5.45, 6.161], [2.692, 6.386, 6.512], [2.644, 0.863, 9.653], [8.342, 5.941, 9.121], [5.726, 6.432, 11.802], [9.792, 5.426, 9.764], [0.071, 2.704, 6.853], [8.96, 0.892, 5.876], [1.74, 4.156, 9.728], [0.547, 9.637, 11.203], [0.7, 5.152, 11.928], [8.699, 9.034, 15.098], [9.948, 10.167, 6.344], [8.339, 5.241, 7.68], [8.464, 3.611, 5.662], [7.531, 1.523, 9.182], [8.796, 0.95, 9.997], [8.361, 5.912, 12.405], [5.312, 1.734, 12.443], [4.161, 2.634, 6.846], [5.199, 0.071, 7.995], [8.218, 5.172, 6.061], [0.951, 0.298, 6.342], [2.693, 2.35, 6.174], [10.4, 7.28, 6.062], [2.547, 5.174, 7.605], [3.906, 0.121, 8.973], [10.172, 8.74, 10.164], [8.208, 7.57, 8.961], [5.4, 6.366, 7.528], [3.919, 6.022, 5.478], [6.625, 0.3, 8.703], [1.715, 1.569, 8.503], [3.157, 1.84, 10.846], [4.995, 1.237, 6.869], [9.597, 8.398, 8.692], [3.162, 4.442, 8.933], [3.12, 7.67, 7.406], [1.366, 6.71, 5.66], [7.008, 5.45, 11.689], [8.215, 2.529, 19.929], [1.724, 9.751, 24.518], [1.725, 6.253, 24.522], [4.648, 7.736, 14.675], [3.641, 8.159, 20.465], [1.722, 2.75, 24.519], [6.457, 0.252, 16.574], [5.014, 6.276, 20.857], [6.529, 2.825, 18.861], [8.135, 9.877, 20.418], [6.545, 2.256, 16.757], [0.082, 9.786, 20.961], [5.819, 0.757, 18.85], [4.129, 4.503, 22.509], [4.771, 3.679, 18.446], [9.378, 4.509, 22.508], [2.875, 8.002, 24.094], [10.365, 5.086, 14.921], [5.454, 2.726, 20.763], [9.382, 8.001, 22.509], [8.038, 10.328, 17.807], [2.871, 1.001, 24.091], [6.65, 1.004, 22.705], [9.536, 4.437, 19.979], [0.289, 9.751, 22.989], [5.54, 6.253, 22.993], [9.996, 9.864, 17.433], [6.566, 9.305, 19.25], [9.375, 1.008, 22.506], [1.404, 4.503, 22.704], [9.415, 9.755, 24.457], [9.413, 2.755, 24.458], [4.338, 8.874, 18.699], [9.417, 6.253, 24.464], [5.372, 9.619, 20.892], [8.962, 8.112, 16.454], [9.491, 8.18, 20.422], [7.917, 6.575, 17.722], [6.654, 4.504, 22.703], [7.652, 4.702, 18.858], [0.919, 4.317, 19.025], [2.797, 9.89, 20.676], [4.125, 1.002, 22.508], [6.976, 6.252, 24.522], [4.166, 9.754, 24.466], [3.055, 0.957, 18.466], [9.417, 1.022, 20.469], [8.121, 1.003, 24.09], [4.591, 10.244, 16.232], [4.166, 6.25, 24.462], [8.125, 8.002, 24.093], [1.409, 8.002, 22.703], [2.871, 4.5, 24.093], [6.973, 2.755, 24.52], [6.656, 8.001, 22.704], [5.536, 2.754, 22.992], [6.975, 9.751, 24.519], [4.051, 0.919, 20.272], [9.866, 10.175, 15.339], [5.537, 9.752, 22.993], [10.176, 6.241, 20.782], [2.311, 9.309, 15.086], [0.286, 2.753, 22.99], [10.302, 3.021, 16.691], [8.123, 4.503, 24.092], [1.4, 1.002, 22.702], [3.032, 9.759, 17.27], [0.288, 6.254, 22.993], [0.013, 2.774, 20.882], [1.234, 6.427, 18.24], [4.131, 8.008, 22.511], [4.163, 2.752, 24.461], [2.334, 4.351, 14.878], [0.106, 8.377, 18.66], [0.944, 8.652, 12.428], [4.55, 6.105, 18.279], [2.441, 2.488, 15.992], [9.761, 5.916, 18.116], [2.893, 2.738, 20.222], [6.426, 8.254, 17.409], [2.411, 6.61, 19.894], [1.274, 0.276, 16.838], [1.452, 2.452, 18.0], [1.855, 6.589, 14.059], [3.014, 8.426, 13.46], [2.434, 7.794, 17.241], [7.755, 7.555, 19.505], [10.289, 6.525, 13.231], [1.282, 0.826, 14.663], [4.325, 4.943, 15.221], [3.942, 4.564, 20.164], [4.658, 6.939, 16.585], [6.517, 4.024, 12.354], [9.041, 8.103, 13.836], [10.418, 0.967, 18.725], [6.321, 3.931, 15.347], [3.125, 3.062, 13.242], [6.704, 5.778, 16.323]]}, "structure_after_r2SCAN": {"cell_angstrom": [10.5, 10.5, 30.0], "elements": "O Si O Si O O O Si Si Si Si O O O O O O O Si O O O O O O O O Si Si O O O Si Si Si Si O O O O O Si O Si Si O O Si O O O Si Si Si O O Si O O O O O O O O O O Si Si O O Si O O O O Hf O Hf O Hf O O O O O O O Hf O O O O Hf O Hf Hf Hf Hf Hf O O O O O O O O Hf Hf O O O O O O O O Hf Hf O O Hf O Hf O O Hf O Hf O Hf O O Hf O Hf O Hf Hf O Hf O O Pa O O O O O O O O O Pa O Pa O O Pa Eu O Pa Pa O O O Eu O O", "tags": "11100011011101111000110011011101001011001111000111100000000100000100000112211211111112122112122122112222121111211122211212222222211211212212112211111111111111111111111111", "positions_angstrom": [[8.166, 3.539, 14.682], [3.635, 1.771, 12.395], [6.628, 2.44, 10.177], [8.991, 2.382, 6.581], [5.299, 9.043, 7.48], [9.316, 6.219, 5.495], [3.008, 0.398, 13.008], [9.388, 1.698, 11.338], [4.609, 7.704, 8.063], [9.692, 3.627, 15.041], [6.605, 2.488, 11.799], [1.79, 10.182, 10.336], [9.418, 9.768, 7.842], [10.371, 0.524, 11.932], [7.2, 5.327, 10.065], [3.246, 7.226, 11.691], [4.105, 5.264, 9.949], [3.86, 3.095, 8.368], [1.38, 1.75, 6.94], [6.755, 5.609, 5.487], [0.262, 2.91, 14.014], [4.73, 7.75, 9.655], [10.026, 8.776, 5.494], [5.055, 3.831, 6.228], [1.905, 5.223, 16.704], [10.148, 3.053, 10.912], [8.08, 2.36, 7.935], [4.419, 6.633, 10.79], [0.355, 4.49, 10.546], [7.087, 10.014, 14.863], [10.437, 7.407, 7.693], [8.067, 1.93, 12.273], [5.292, 5.45, 6.161], [2.692, 6.386, 6.512], [2.648, 0.871, 9.649], [8.342, 5.941, 9.121], [5.685, 6.439, 11.79], [9.794, 5.459, 9.748], [0.071, 2.704, 6.853], [8.96, 0.892, 5.876], [1.746, 4.205, 9.758], [0.522, 9.688, 11.184], [0.643, 5.285, 11.933], [8.479, 9.196, 14.904], [9.948, 10.167, 6.344], [8.339, 5.241, 7.68], [8.464, 3.611, 5.662], [7.535, 1.522, 9.179], [8.816, 0.986, 9.995], [8.312, 5.936, 12.398], [5.309, 1.74, 12.424], [4.161, 2.634, 6.846], [5.199, 0.071, 7.995], [8.218, 5.172, 6.061], [0.951, 0.298, 6.342], [2.693, 2.35, 6.174], [10.4, 7.28, 6.062], [2.547, 5.174, 7.605], [3.906, 0.121, 8.973], [10.146, 8.771, 10.165], [8.208, 7.57, 8.961], [5.4, 6.366, 7.528], [3.919, 6.022, 5.478], [6.625, 0.3, 8.703], [1.715, 1.569, 8.503], [3.161, 1.868, 10.821], [4.995, 1.237, 6.869], [9.597, 8.398, 8.692], [3.162, 4.442, 8.933], [3.12, 7.67, 7.406], [1.366, 6.71, 5.66], [6.972, 5.47, 11.667], [7.977, 2.588, 19.801], [1.518, 9.835, 24.301], [1.519, 6.337, 24.305], [4.514, 7.825, 14.603], [3.528, 8.186, 20.24], [1.517, 2.834, 24.302], [6.248, 0.432, 16.423], [4.845, 6.377, 20.706], [6.337, 2.918, 18.696], [7.958, 9.941, 20.19], [6.384, 2.401, 16.599], [-0.114, 9.884, 20.748], [5.65, 0.852, 18.642], [3.923, 4.587, 22.292], [4.589, 3.76, 18.297], [9.173, 4.592, 22.291], [2.669, 8.086, 23.877], [10.203, 5.211, 14.798], [5.227, 2.834, 20.568], [9.177, 8.085, 22.292], [7.805, 10.356, 17.598], [2.666, 1.085, 23.874], [6.444, 1.088, 22.488], [9.336, 4.475, 19.887], [0.083, 9.835, 22.772], [5.334, 6.336, 22.776], [9.795, 9.931, 17.256], [6.409, 9.35, 19.021], [9.17, 1.091, 22.289], [1.198, 4.587, 22.487], [9.21, 9.839, 24.24], [9.208, 2.839, 24.242], [4.235, 8.906, 18.455], [9.211, 6.337, 24.247], [5.207, 9.692, 20.66], [8.762, 8.225, 16.218], [9.315, 8.268, 20.228], [7.754, 6.6, 17.548], [6.448, 4.588, 22.486], [7.533, 4.777, 18.727], [0.668, 4.402, 18.864], [2.661, 9.912, 20.417], [3.92, 1.086, 22.292], [6.77, 6.336, 24.305], [3.96, 9.838, 24.249], [2.884, 0.971, 18.285], [9.186, 1.079, 20.28], [7.915, 1.087, 23.873], [4.405, 10.404, 16.081], [3.96, 6.334, 24.245], [7.92, 8.086, 23.876], [1.203, 8.086, 22.486], [2.666, 4.584, 23.876], [6.767, 2.839, 24.303], [6.45, 8.085, 22.488], [5.33, 2.838, 22.775], [6.769, 9.835, 24.302], [3.868, 0.98, 20.068], [9.659, 10.323, 15.182], [5.331, 9.836, 22.776], [10.009, 6.323, 20.535], [2.174, 9.352, 15.017], [0.08, 2.837, 22.772], [10.17, 3.074, 16.512], [7.918, 4.587, 23.875], [1.194, 1.086, 22.485], [2.858, 9.802, 17.098], [0.082, 6.338, 22.776], [-0.188, 2.819, 20.671], [1.024, 6.473, 18.113], [3.925, 8.092, 22.294], [3.957, 2.836, 24.244], [2.155, 4.418, 14.796], [-0.075, 8.458, 18.461], [0.893, 8.7, 12.409], [4.385, 6.155, 18.276], [2.251, 2.583, 15.914], [9.609, 6.04, 17.767], [2.643, 2.774, 19.936], [6.259, 8.179, 17.239], [2.267, 6.608, 19.767], [1.09, 0.312, 16.725], [1.27, 2.479, 17.945], [1.715, 6.721, 14.014], [2.98, 8.5, 13.405], [2.296, 7.817, 17.161], [7.62, 7.634, 19.294], [10.183, 6.695, 13.21], [1.141, 0.917, 14.54], [4.091, 5.093, 15.1], [3.738, 4.67, 19.98], [4.508, 6.966, 16.547], [6.462, 4.038, 12.316], [8.869, 8.31, 13.604], [10.155, 1.066, 18.512], [6.112, 3.976, 15.054], [3.13, 3.043, 13.254], [6.488, 5.764, 16.203]]}, "run_times": ["melt and quench of 2 cells with the learned potential PET-MAD, 64 runs (170 atoms): 2,748 to 5,863 s each on 4 vCPUs (AMD EPYC, Intel Xeon).", "r²SCAN relaxation in VASP, 128 runs (170 atoms): 1,240 to 6,112 s each on 16 vCPUs (AMD EPYC, Intel Xeon).", "HSE06 single point in VASP, 4 runs (170 atoms): 1,778 to 3,280 s each on 16 vCPUs (AMD EPYC)."]}